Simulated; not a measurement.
{"formula": "TlPdPaSe3", "space_group": "Cmcm", "property": "spin–orbit splittings at the band edges", "method": {"name": "r²SCAN with spin–orbit coupling", "program": "dft", "known_error": "In our tests on 11 semiconductors with no atom heavier than tellurium, r²SCAN's split-off energies were typically 5% under the measured ones (in Carrier and Wei, arXiv:cond-mat/0403409), while its gaps are usually too narrow, and its spin splittings have had only one test against measurement (Sakano et al., arXiv:1205.3005)."}, "notes": ["The bands, and so the gap, were made self-consistent with spin–orbit coupling, with no atom moved.", "The crystal has an inversion, which with time reversal keeps every level twofold, so no band's spins are split.", "Coordinates of k are in the reciprocal axes of the conventional cell.", "The remaining notes are on the crystal's structure and ground state.", "Few compounds of Pa have been made, so a missing competing phase is likelier than usual.", "Without spin–orbit coupling, a narrow gap in r²SCAN+rVV10 of a compound of Sb, Te, Hg or Tl can be too wide as well as too narrow.", "With spin–orbit coupling a gap in r²SCAN+rVV10 is usually too narrow, so it needn't be nearer the real one than the gap without."], "values": {"r²SCAN_gap_without_the_coupling_eV": 0.64, "r²SCAN_gap_with_the_coupling_eV": 0.45, "valence_top_at": "Γ", "conduction_bottom_at": "near k = (0.5, 0, 0)", "valence_spin_splitting_meV": 0, "valence_spin_splitting_coefficient_α_eV_Å": 0, "conduction_spin_splitting_meV": 0, "conduction_spin_splitting_coefficient_α_eV_Å": 0}, "structure": {"cell": {"a": 4.073, "b": 14.17, "c": 10.499}, "sites": [["Tl", "4c", 0, 0.2428, 0.25], ["Pd", "4c", 0, 0.5442, 0.25], ["Pa", "4a", 0, 0, 0], ["Se", "4c", 0, 0.9326, 0.25], ["Se", "8f", 0, 0.3657, 0.541]], "relaxed_in": "r²SCAN+rVV10", "starting_structure": "a calculated one from the Alexandria database"}, "ground_state": {"method": "r²SCAN+rVV10", "program": "dft", "energy_above_hull_meV_per_atom": 0, "magnetic_order": "none"}, "notes_on_the_results": {"notes": ["Without the coupling, neither edge is a threefold level that lies clear of the other bands, so no split-off energy is given."]}, "run_times": {"this_property": ["r²SCAN single point, 2 runs (12 atoms): 16 s (48 k-points) and 42 s (144 k-points) on 4 vCPUs (Intel Xeon).", "r²SCAN single point with band energies (12 atoms, 96 k-points, bands at 100 k-points): 24 s on 16 vCPUs (Intel Xeon).", "r²SCAN single point with band energies (12 atoms, 96 k-points, bands at 11 k-points): 39 s on 4 vCPUs (Intel Xeon).", "r²SCAN+SOC single point with band energies (12 atoms, 81 k-points, with a search for the band edges over many further k-points): 25 s on 16 vCPUs (Intel Xeon).", "Together these used 20 vCPU-minutes."]}}